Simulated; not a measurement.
{"formula": "NH4Sb4F13", "space_group": "I-4", "property": "Bader charges", "method": {"name": "r²SCAN, with Bader's analysis of the density", "program": "our DFT code", "known_error": "In our tests on over 100 crystals, our DFT code's and VASP's mean charges of an element differed by 0.01 e in the median, and by about 0.3 e at most, in perchlorates, where our DFT code's match a calculation with all the electrons."}, "notes": ["A Bader charge is not an oxidation state: in a salt it's usually smaller, and in an alloy it also counts how the atoms share the space.", "Our own script averages the atoms' charges, and gives any maximum of the density on a bond between two like atoms of a non-metal or metalloid to those atoms.", "The values leave out spin–orbit coupling.", "The remaining notes are on the crystal's structure and ground state.", "In a crystal of molecules, the gap in r²SCAN was typically 35 to 45% narrower than by G₀W₀ in our tests."], "structure": {"cell": {"a": 9.541, "c": 6.489}, "sites": [["N", "2a", 0, 0, 0], ["H", "8g", 0.0362, 0.0787, 0.0926], ["Sb", "8g", 0.0234, 0.7012, 0.497], ["F", "2c", 0, 0.5, 0.25], ["F", "8g", 0.0833, 0.6327, 0.9044], ["F", "8g", 0.0728, 0.1502, 0.6554], ["F", "8g", 0.0961, 0.2316, 0.2725]], "relaxed_in": "r²SCAN", "starting_structure": "a calculated one from the Open Quantum Materials Database"}, "values": {"mean_charges_e": {"N": -1.12, "H": 0.51, "Sb": 2.25, "F": -0.76}, "mean_basin_volumes_Å3": {"N": 14.6, "H": 2.8, "Sb": 18.0, "F": 15.0}}, "ground_state": {"method": "r²SCAN", "program": "our DFT code", "energy_above_hull_meV_per_atom": 0, "magnetic_order": "none"}, "run_times": {"this_property": ["Our DFT code, r²SCAN single point with Bader charges (22 atoms, 160 k-points): 18 s on 16 vCPUs (Intel Xeon)."]}}